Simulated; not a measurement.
{"formula": "Ni13Pd2", "space_group": "P-1", "property": "relaxed structure and formation energy", "method": {"name": "r²SCAN", "program": "dft", "known_error": "On magnetic metals in our tests, it missed measured formation enthalpies by 0.08 eV per atom and volumes by 2% on average. Its competing phases and elements may have used any of our builds. Put on one zero, their energies agreed within 0.13 meV per atom in nine of ten, but about one magnetic run in fifty ended in another state."}, "notes": ["A learned potential took the relaxation's first steps, and DFT finished it. No distortion of lower symmetry was looked for, except any that an order of spins or orbitals brings, so the crystal may be unstable against one.", "The hull is built from a list of measured and predicted phases of these elements, in the same method. Most of those were relaxed by a learned potential and then loosely by DFT, which in a few left the potential's cell as it was.", "In our tests the cohesive energies of 22 transition metals missed by 0.4 eV per atom on average, and a compound carries its elements' errors in proportion.", "The states at the Fermi level are averaged over about 0.1 eV.", "A label such as Ni1 counts that element's sites, in the structure's order.", "The formation energy is relative to ferromagnetic fcc Ni and fcc Pd (ferromagnetic in r²SCAN, unlike the real metal; the moments lower that metal by about 10 meV per Pd atom).", "Our list of phases has no other structure of this formula, so none was compared.", "r²SCAN can give a metal moments that are too large, or that the real one lacks, and can choose the wrong order."], "structure": {"cell": {"a": 6.049, "b": 6.072, "c": 6.079, "alpha": 116.64, "beta": 117.03, "gamma": 91.41}, "sites": [["Ni", "1a", 0, 0, 0], ["Ni", "2i", 0.0694, 0.7129, 0.1963], ["Ni", "2i", 0.1174, 0.1511, 0.491], ["Ni", "2i", 0.2749, 0.4239, 0.3622], ["Ni", "2i", 0.3195, 0.1424, 0.9317], ["Ni", "2i", 0.4523, 0.605, 0.1903], ["Ni", "2i", 0.4894, 0.0771, 0.3471], ["Pd", "2i", 0.199, 0.6594, 0.7779]], "relaxed_in": "r²SCAN", "before_relaxation": {"source": "a calculated one from the Alexandria database", "space_group": "P-1", "cell": {"a": 6.102, "b": 6.14, "c": 6.149, "alpha": 116.65, "beta": 116.89, "gamma": 91.43}, "sites": [["Ni", "1a", 0, 0, 0], ["Ni", "2i", 0.0661, 0.7111, 0.1948], ["Ni", "2i", 0.1192, 0.1514, 0.4911], ["Ni", "2i", 0.274, 0.4257, 0.3601], ["Ni", "2i", 0.3208, 0.1391, 0.9294], ["Ni", "2i", 0.4515, 0.6046, 0.1885], ["Ni", "2i", 0.4828, 0.0774, 0.3447], ["Pd", "2i", 0.1978, 0.6593, 0.7765]]}}, "values": {"formation_energy_eV_per_atom": 0.104, "energy_above_hull_meV_per_atom": 108, "cohesive_energy_eV_per_atom": 4.48, "band_gap_eV": 0.0, "states_at_fermi_level_per_eV_per_atom": 1.16, "unenhanced_sommerfeld_coefficient_mJ_per_K2_per_mol_of_atoms": 2.74, "density_g_per_cm3": 9.52, "volume_Å3_per_atom": 11.35, "magnetic_order": "ferromagnetic", "kind_of_order_is_decided_in_this_method": true, "net_moment_μB_per_formula_unit": 10.15, "dimensions_of_bonding": 3, "is_polar": false, "nearest_neighbours_Å": {"Ni–Ni": 2.32, "Ni–Pd": 2.45}, "neighbours": {"Ni1": "10 Ni at 2.37 to 2.61 Å and 2 Pd at 2.58 Å [icosahedron]", "Ni2": "11 Ni at 2.36 to 2.85 Å and 2 Pd at 2.85 and 2.88 Å", "Ni3, Ni4, Ni5 and Ni6": "10 Ni at 2.32 to 2.88 Å and 2 Pd at 2.45 to 2.67 Å", "Ni7": "12 Ni at 2.39 to 2.82 Å and 2 Pd at 2.81 and 2.99 Å", "Pd": "13 Ni at 2.45 to 2.99 Å and 1 Pd at 2.73 Å"}, "lowest_mixture_of_other_formulas": [{"formula": "Ni", "share_of_atoms": 0.822}, {"formula": "NiPd3", "space_group": "P4/mmm", "share_of_atoms": 0.178, "formation_energy_eV_per_atom": -0.023, "structure_is_by_analogy": true}], "energy_above_that_mixture_meV_per_atom": 108}, "run_times": {"relaxation_and_ground_state": ["The learned potential PET-OMat, first guess at the structure, which DFT may not use (15 atoms): 7 s on 4 vCPUs (AMD EPYC).", "r²SCAN single point, 3 runs (15 atoms, spin-polarised): from 18 s (60 k-points) to 95 s (8×8×8 k-mesh) on 16 vCPUs (AMD EPYC), summing to 2.3 min.", "r²SCAN single point, 2 runs (15 atoms): 50 s (294 k-points, light settings) and 70 s (8×8×8 k-mesh) on 4 vCPUs (Intel Xeon 6975P-C).", "r²SCAN relaxation, 2 runs (15 atoms, 6×6×6 k-mesh, 6 steps): 4 s and 6 s (spin-polarised) on one H100 GPU.", "r²SCAN single point, 2 runs (15 atoms, 294 k-points, spin-polarised, light settings): 19 s to 4.7 min each on one H100 GPU.", "r²SCAN single point, 7 runs (15 atoms, 294 k-points, spin-polarised, light settings): 3.3 to 8.3 min each on 32 vCPUs, summing to 43 min.", "r²SCAN single point, 2 runs (15 atoms, 294 k-points, spin-polarised, light settings): 4.2 to 15 min each on 4 vCPUs.", "r²SCAN single point, with its SCF unconverged, 7 runs (15 atoms, 294 k-points, spin-polarised, light settings): 9.6 to 37 min each on 4 vCPUs, summing to 2.6 h.", "r²SCAN single point with band energies, 3 runs (15 atoms, 8×8×8 k-mesh, bands at 218 k-points, spin-polarised): 75 s to 2.1 min each on 16 vCPUs (AMD EPYC), summing to 4.9 min.", "Together these used 37 vCPU-hours and 5.2 min of an H100."]}}